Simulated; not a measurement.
{"material": "amorphous SiO₂/largely crystalline HfO₂ with an oxide layer of 75% Sr and 25% Ho", "family": "dipole layers between amorphous silica and largely crystalline hafnia", "design": {"dopant": "Sr", "codopant": "Ho", "share": 25}, "added_cations_1e14_per_cm2": {"Ho": 1.81, "Sr": 5.44}, "method": "Learned potentials made this structure. NEP89 quenched the two films, and PET-MAD relaxed them, and then, with every mass set to 25 u, melted the middle of the stack at 5000 K, held it at 3200 K for 4.5 ps, cooled it to 1400 K in 9 ps and then to 100 K, and relaxed it. r²SCAN in our DFT code at 500 eV (PAW, Γ point, dipole correction) then relaxed it for up to 12 steps, towards 0.12 eV/Å. Atoms tagged 0 stayed where the potentials put them, and those tagged 2 moved as one body. The undoped stacks' and crystalline oxides' values were calculated beforehand in our DFT code, with the same PAW files. A threshold shift is the vacuum step of a blank, which is the same stack with a layer of HfO₂, less this stack's. The learned potential is poor for open 4f shells, so it melted Y in place of Ho, and only the DFT relaxation tells the two apart. There Ho is trivalent, with its 4f electrons held in the core, so their levels are left out of the gap.", "check_against_measurements": "This method missed its check: for six elements, differences between mean shifts were 0.32 V off, where 0.25 was allowed and predicting no change gives 0.44. That supports a large change's direction, and not its size. The other quantities are unchecked. No measured shift was compared for Ho. Measured with Sr alone, in other stacks: the most negative of five caps of unknown dose (Kirsch et al., Applied Physics Letters, 2008), whose shifts were 0.25 to 0.6 V in size (Sivasubramani et al., VLSI Symposium 2007).", "limits": "There is no silicon channel, gate metal or fixed charge, and the layer was put at the interface by hand. The potentials have no explicit long-range electrostatics. PET-MAD's energies favour large dipoles more than r²SCAN's do, so it probably exaggerates differences between layers. The slab's free faces can set its gap. The melt's height is fixed by an assumed volume for each oxide, which the added thickness mostly repeats.", "note": "This is one small glass. Its step scatters from glass to glass by 0.6 to 1.2 V, depending on the layer, so only the mean of many is a prediction. A state's shares are as our DFT code divides it among the atoms, and another division would give other shares.", "caution": "Some of these results are doubtful; see the notes after them.", "zero_of_the_shifts": "The blank only adds HfO₂ to HfO₂, which should shift nothing, yet its vacuum step lies 0.26 ± 0.05 V from that of the stack with no layer, for an unknown cause. So the zero of these shifts is unsure by about that much, and those from the blank were mostly more negative than the measured ones.", "threshold_shift_of_all_cells_V": {"mean": -0.954, "standard_error": 0.081, "cells": 128, "mean_from_the_stack_with_no_layer": -0.689}, "r2SCAN": {"vacuum_step_hafnia_less_silica_eV": -0.184, "slab_gap_eV": 3.609, "highest_filled_state_shares": {"O": 0.94, "Si": 0.0, "Hf": 0.03, "Sr": 0.02, "Ho": 0.0}, "lowest_empty_state_shares": {"O": 0.65, "Si": 0.16, "Hf": 0.01, "Sr": 0.18, "Ho": 0.0}, "threshold_shift_V": -1.409, "largest_force_left_eV_per_angstrom": 0.193, "dopants": {"Ho": {"effective_coordination_number": 6.3, "oxygen_bond_angstrom": 2.308, "share_of_its_oxygens_on_Si": 0.07, "share_of_its_oxygens_on_Hf": 0.93}, "Sr": {"effective_coordination_number": 4.95, "oxygen_bond_angstrom": 2.499, "share_of_its_oxygens_on_Si": 0.64, "share_of_its_oxygens_on_Hf": 0.46}}, "Si_O_Si_bridges": 42, "oxygens_on_one_Si": 12, "O_O_bonds": 0}, "structure_from_the_learned_potentials": {"cell_angstrom": [10.5, 10.5, 29.0], "elements": "O O O Si O O Si O O Si Si Si O O Si Si O Si O Si O Si Si Si O O Si O Si O O O Si Si O O Si O O Si O O Si O O O O O O O O O O Si O Si Si O O Si O O O O O O O O Si O O O O O O O Hf Hf Hf Hf Hf Hf O Hf O Hf O O O O Hf O Hf O O O Hf O O Hf O O O O O O Hf Hf O O O O Hf Hf O O O O O O O O O O Hf O O O O O Hf Hf Hf Hf O Hf O Hf O O O O O Hf Sr O O O Ho Sr O Sr O Sr O Ho O Sr O O Sr", "tags": "10010000100000111011110111110010001010000100001011110011000110000111010121122221211111121222112222112211111121212121211121222121221122221212122111111111111111111", "positions_angstrom": [[2.909, 7.342, 15.391], [1.394, 6.51, 7.367], [8.62, 4.161, 5.11], [0.616, 5.676, 10.374], [8.257, 10.079, 8.649], [5.277, 7.773, 5.581], [3.845, 8.242, 6.149], [9.301, 0.424, 6.548], [5.129, 8.319, 10.077], [4.896, 7.31, 8.86], [1.675, 0.043, 8.735], [8.517, 4.153, 8.238], [9.757, 8.275, 7.281], [2.667, 0.768, 7.698], [8.082, 10.253, 10.25], [7.136, 2.436, 10.971], [5.848, 2.358, 11.937], [6.628, 7.547, 6.435], [4.216, 6.058, 9.597], [3.388, 1.076, 10.96], [4.059, 1.918, 9.793], [6.262, 9.596, 14.173], [4.367, 3.67, 6.152], [5.461, 9.424, 11.156], [8.956, 9.299, 11.118], [9.904, 5.619, 11.542], [8.338, 5.154, 11.212], [2.003, 6.096, 11.129], [2.022, 5.938, 5.984], [6.277, 7.185, 8.002], [6.458, 10.41, 10.411], [3.202, 4.806, 6.018], [3.911, 0.792, 6.688], [8.727, 9.536, 7.199], [6.512, 2.694, 9.481], [3.847, 7.892, 7.753], [1.115, 3.377, 16.585], [3.892, 2.138, 5.73], [4.679, 3.568, 7.742], [0.535, 7.675, 8.087], [0.061, 2.708, 6.278], [8.169, 3.556, 11.586], [7.195, 4.681, 5.78], [7.486, 8.92, 6.367], [1.434, 8.998, 8.331], [0.747, 5.16, 5.268], [7.564, 8.709, 14.48], [3.81, 9.864, 5.907], [0.154, 6.99, 9.5], [8.334, 1.311, 10.801], [6.008, 9.028, 12.593], [3.25, 2.046, 12.255], [7.202, 4.192, 7.318], [10.064, 4.243, 5.929], [7.405, 6.063, 12.1], [3.638, 5.866, 11.135], [5.148, 2.332, 8.67], [7.341, 6.294, 5.719], [0.371, 0.977, 8.534], [4.508, 3.21, 12.434], [1.978, 0.47, 10.318], [2.702, 7.331, 5.395], [9.688, 4.899, 7.38], [8.979, 2.593, 8.354], [5.714, 4.137, 5.302], [0.703, 4.233, 9.744], [4.056, 4.311, 11.356], [8.24, 5.02, 9.575], [9.943, 1.676, 7.402], [4.159, 6.813, 12.296], [5.21, 1.019, 7.683], [4.058, 10.204, 11.481], [9.95, 0.588, 23.89], [9.86, 10.207, 16.086], [6.883, 6.457, 16.341], [1.201, 2.982, 21.874], [2.954, 4.399, 22.356], [1.201, 1.736, 23.462], [8.207, 6.981, 23.465], [1.159, 6.728, 16.091], [6.453, 4.4, 22.355], [8.235, 3.385, 19.525], [10.391, 2.367, 16.28], [8.358, 7.04, 20.04], [7.423, 10.2, 17.464], [4.622, 0.155, 19.161], [4.2, 0.348, 17.269], [8.212, 8.23, 21.883], [8.412, 5.414, 18.929], [1.203, 5.509, 22.075], [9.954, 9.645, 22.368], [1.204, 8.231, 21.882], [1.358, 2.326, 19.717], [1.164, 3.741, 18.227], [9.957, 8.277, 23.845], [2.952, 8.279, 23.838], [8.202, 1.734, 23.46], [2.951, 3.031, 23.831], [10.145, 7.428, 15.118], [4.451, 7.607, 19.902], [9.952, 3.03, 23.836], [4.702, 0.261, 22.072], [9.853, 9.715, 20.324], [1.164, 4.77, 15.779], [2.525, 10.322, 15.159], [2.677, 6.793, 19.826], [6.573, 5.367, 17.907], [1.08, 0.475, 16.543], [4.704, 5.513, 22.067], [2.737, 4.152, 20.256], [6.45, 3.03, 23.826], [4.771, 4.472, 18.07], [2.95, 9.647, 22.365], [3.598, 9.049, 16.453], [2.957, 5.836, 23.884], [6.451, 4.148, 20.286], [8.204, 0.257, 22.076], [10.167, 3.956, 20.253], [4.975, 8.88, 14.884], [3.282, 1.706, 19.693], [2.952, 0.591, 23.887], [6.251, 6.735, 19.574], [1.2, 0.259, 22.077], [4.7, 2.987, 21.872], [6.452, 9.648, 22.364], [3.195, 9.454, 20.22], [6.454, 5.837, 23.883], [7.422, 3.528, 17.654], [8.208, 2.981, 21.874], [8.205, 5.51, 22.072], [8.084, 10.273, 19.286], [4.666, 3.298, 19.659], [4.701, 1.736, 23.456], [4.705, 6.983, 23.462], [9.953, 5.835, 23.888], [9.954, 4.396, 22.36], [1.043, 0.75, 18.597], [1.204, 6.982, 23.467], [4.563, 8.516, 18.182], [6.455, 8.279, 23.836], [6.314, 9.647, 20.201], [4.703, 8.235, 21.88], [6.45, 0.59, 23.885], [1.122, 5.473, 19.592], [4.382, 1.883, 15.446], [8.892, 1.589, 19.13], [8.682, 8.311, 18.626], [6.355, 0.652, 14.457], [8.5, 8.449, 16.417], [8.16, 1.586, 16.239], [1.718, 8.992, 17.279], [9.049, 7.755, 12.876], [4.731, 3.775, 13.885], [5.71, 6.235, 14.127], [10.279, 6.757, 20.364], [1.076, 8.692, 19.423], [0.77, 6.608, 18.003], [0.058, 2.335, 10.763], [5.856, 1.715, 19.307], [2.315, 2.331, 16.358], [3.007, 8.652, 13.331]]}, "structure_after_r2SCAN": {"cell_angstrom": [10.5, 10.5, 29.0], "elements": "O O O Si O O Si O O Si Si Si O O Si Si O Si O Si O Si Si Si O O Si O Si O O O Si Si O O Si O O Si O O Si O O O O O O O O O O Si O Si Si O O Si O O O O O O O O Si O O O O O O O Hf Hf Hf Hf Hf Hf O Hf O Hf O O O O Hf O Hf O O O Hf O O Hf O O O O O O Hf Hf O O O O Hf Hf O O O O O O O O O O Hf O O O O O Hf Hf Hf Hf O Hf O Hf O O O O O Hf Sr O O O Ho Sr O Sr O Sr O Ho O Sr O O Sr", "tags": "10010000100000111011110111110010001010000100001011110011000110000111010121122221211111121222112222112211111121212121211121222121221122221212122111111111111111111", "positions_angstrom": [[2.585, 6.566, 15.102], [1.394, 6.51, 7.367], [8.62, 4.161, 5.11], [0.622, 5.632, 10.363], [8.257, 10.079, 8.649], [5.277, 7.773, 5.581], [3.845, 8.242, 6.149], [9.301, 0.424, 6.548], [5.063, 8.298, 10.075], [4.896, 7.31, 8.86], [1.675, 0.043, 8.735], [8.517, 4.153, 8.238], [9.757, 8.275, 7.281], [2.667, 0.768, 7.698], [8.08, 10.21, 10.26], [7.131, 2.401, 10.98], [5.869, 2.256, 11.975], [6.628, 7.547, 6.435], [4.265, 5.979, 9.524], [3.401, 0.984, 10.952], [4.073, 1.845, 9.788], [5.909, 9.106, 14.199], [4.367, 3.67, 6.152], [5.457, 9.362, 11.18], [8.993, 9.27, 11.11], [9.914, 5.616, 11.528], [8.35, 5.133, 11.202], [2.056, 6.004, 11.087], [2.022, 5.938, 5.984], [6.277, 7.185, 8.002], [6.454, 10.332, 10.4], [3.202, 4.806, 6.018], [3.911, 0.792, 6.688], [8.727, 9.536, 7.199], [6.5, 2.689, 9.495], [3.847, 7.892, 7.753], [0.831, 2.526, 16.348], [3.892, 2.138, 5.73], [4.679, 3.568, 7.742], [0.535, 7.675, 8.087], [0.061, 2.708, 6.278], [8.182, 3.526, 11.559], [7.195, 4.681, 5.78], [7.486, 8.92, 6.367], [1.434, 8.998, 8.331], [0.747, 5.16, 5.268], [7.08, 8.064, 14.604], [3.81, 9.864, 5.907], [0.196, 6.971, 9.5], [8.321, 1.271, 10.801], [6.119, 8.915, 12.54], [3.201, 1.962, 12.218], [7.202, 4.192, 7.318], [10.064, 4.243, 5.929], [7.377, 6.012, 12.06], [3.706, 5.721, 11.054], [5.148, 2.332, 8.67], [7.341, 6.294, 5.719], [0.371, 0.977, 8.534], [4.48, 3.042, 12.479], [1.984, 0.406, 10.31], [2.702, 7.331, 5.395], [9.688, 4.899, 7.38], [8.979, 2.593, 8.354], [5.714, 4.137, 5.302], [0.672, 4.182, 9.744], [4.131, 4.188, 11.378], [8.245, 5.02, 9.564], [9.943, 1.676, 7.402], [4.248, 6.682, 12.178], [5.21, 1.019, 7.683], [4.062, 10.13, 11.513], [9.661, -0.432, 23.702], [9.5, 9.315, 15.828], [6.659, 5.635, 16.289], [0.912, 1.961, 21.686], [2.664, 3.378, 22.167], [0.912, 0.716, 23.273], [7.917, 5.96, 23.277], [0.868, 5.939, 15.908], [6.164, 3.38, 22.166], [7.941, 2.408, 19.348], [10.081, 1.529, 16.067], [8.084, 6.018, 19.888], [7.107, 9.198, 17.391], [4.284, -0.792, 18.905], [3.796, -0.459, 17.038], [7.923, 7.21, 21.694], [8.118, 4.418, 18.747], [0.913, 4.489, 21.886], [9.664, 8.625, 22.18], [0.915, 7.21, 21.693], [1.066, 1.395, 19.522], [0.923, 2.819, 18.007], [9.667, 7.257, 23.656], [2.663, 7.259, 23.65], [7.913, 0.714, 23.272], [2.661, 2.011, 23.642], [9.795, 6.607, 15.014], [4.172, 6.716, 19.668], [9.662, 2.01, 23.647], [4.412, -0.76, 21.883], [9.606, 8.74, 20.14], [0.863, 3.955, 15.599], [1.984, 9.402, 14.926], [2.436, 5.829, 19.626], [6.282, 4.419, 17.749], [0.695, -0.374, 16.317], [4.415, 4.493, 21.878], [2.455, 3.171, 20.06], [6.16, 2.01, 23.637], [4.486, 3.413, 17.825], [2.661, 8.627, 22.176], [3.213, 8.272, 16.196], [2.668, 4.816, 23.695], [6.156, 3.172, 20.088], [7.915, -0.763, 21.887], [9.895, 2.957, 20.039], [4.526, 8.321, 14.56], [2.983, 0.737, 19.495], [2.662, -0.43, 23.698], [5.936, 5.768, 19.359], [0.911, -0.762, 21.888], [4.41, 1.967, 21.683], [6.162, 8.628, 22.175], [2.891, 8.488, 20.02], [6.164, 4.817, 23.694], [7.094, 2.575, 17.475], [7.919, 1.961, 21.685], [7.915, 4.49, 21.883], [7.784, 9.268, 19.194], [4.372, 2.308, 19.501], [4.411, 0.716, 23.267], [4.416, 5.963, 23.273], [9.664, 4.815, 23.699], [9.664, 3.376, 22.171], [0.712, -0.119, 18.367], [0.915, 5.962, 23.278], [4.204, 7.655, 17.928], [6.166, 7.259, 23.647], [5.975, 8.642, 20.022], [4.414, 7.215, 21.691], [6.16, -0.43, 23.696], [0.869, 4.513, 19.377], [4.338, 1.67, 15.797], [8.527, 0.604, 18.935], [8.398, 7.327, 18.518], [5.99, 0.119, 14.665], [8.168, 7.497, 16.362], [7.865, 0.648, 16.232], [1.369, 8.076, 17.086], [8.823, 7.77, 12.974], [4.64, 3.5, 13.969], [5.59, 5.879, 14.075], [10.003, 5.766, 20.171], [0.8, 7.678, 19.245], [0.518, 5.702, 17.835], [0.063, 2.307, 10.874], [5.542, 0.742, 19.072], [2.018, 1.49, 16.021], [2.534, 8.027, 13.064]]}, "notes_on_the_results": {"known_limit": "Where our DFT code holds a lanthanide's 4f shell in the core, it uses pslibrary's PAW files with an added f projector. That projector was set by agreement with VASP, so a repeat in VASP isn't wholly independent. "}, "run_times": ["melt and quench of 2 cells with the learned potential PET-MAD, 64 runs (161 atoms): 2,515 to 6,656 s each on 4 vCPUs (AMD EPYC, Intel Xeon).", "r²SCAN relaxation in our DFT code, 128 runs (161 atoms): 128 to 1,848 s each on 16 vCPUs (AMD EPYC, Intel Xeon).", "HSE06 single point in our DFT code, 4 runs (161 atoms): 502 to 836 s each on 16 vCPUs (AMD EPYC, Intel Xeon)."]}